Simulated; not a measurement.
{"formula": "Si3N4", "space_group": "P31c", "property": "a dopant's or impurity's charge states, levels and formation energy", "of": {"defect": "Ti on Si's site", "site": ["Si", "6c", 0.082, 0.5124, 0]}, "series": ["Guests on Si's site in Si3N4 (P31c)", "Ti on Si's site in different crystals"], "results": {"r²SCAN": {"method": {"name": "r²SCAN supercell at one k-point, searched from several starting structures in PBEsol, corrected for its size, and set against HSE06's band edges, with the energies of the states that are stable or nearly so from a larger supercell of 168 atoms", "program": "VASP 6.6.1 for the supercells and the alignment of the band edges, and our DFT code for the host's permittivities, gap in HSE06 and competing phases, with our own scripts for the search, the relaxations and the size correction", "known_error": "As it's run here, against 45 measured levels of 3d metals on a site (19 in Si or Ge), this method was 0.21 eV off on average, or 17% of the gap (101% at worst), and mostly too high, where guessing mid-gap is 24% off. Any that it didn't find in the gap (8) count as at its edge. That missed our pass mark, since it often mistook the change from one guest to another. As it's run here, 30 levels of 3d metals were 0.19 eV from measured ones on average, or 22% of their mean depth, and mostly too high. Any that it didn't find in the gap (1) count as at its edge. The tests of the method as it's run here weren't blind: the calculation, and our rules for which values count, were refined after results on those cases had been seen, though nothing was fitted to them. With earlier builds and no larger supercell, a blind test passed our mark on 28 levels of Ti to Cu, nearly all in tetrahedral semiconductors, whose depths were 0.18 eV from measured ones on average (21% of the mean depth), though both in gaps of over 3.5 eV were 0.8 eV too high. Formation energies were checked only for 8 interstitial 3d metals in Si, and were 0.43 eV (16%) from measured ones on average, and mostly too low.", "formation_energies": "They are VASP's, all lowered by 0.12 eV, which is our DFT code's difference from it on single points at a charge of 0, each with its own elements. That is because VASP's PAW files here are lighter."}, "values": {"host_band_gap_in_HSE06_eV": 6.13, "stable_charges": [0, -1, -2, -3], "transition_levels": [{"charges": "0/-1", "above_valence_band_eV": 4.18, "below_conduction_band_eV": 1.95}, {"charges": "-1/-2", "above_valence_band_eV": 5.63, "below_conduction_band_eV": 0.5}, {"charges": "-2/-3", "above_valence_band_eV": 6.09, "below_conduction_band_eV": 0.04}], "formation_energy_with_fermi_level_at_valence_band_top_eV": {"0": 1.24, "-1": 5.42, "-2": 11.05, "-3": 17.14, "-4": 23.45}, "formation_energy_with_fermi_level_in_mid_gap_eV": 1.24, "growth_for_these_energies": {"favours_the_defect": "most", "chemical_potentials_from_elements_at_0_K_eV": {"Ti": -2.87, "Si": -1.6}, "in_equilibrium_with": ["N₂ gas at 1000 K and 1 bar", "solid TiN from the Materials Project"]}, "unpaired_electrons": {"0": 0, "-1": 1, "-2": 2, "-3": 1}, "capture_of_a_carrier": {"charge_before": -1, "captures": "hole", "zero_phonon_line_eV": 4.18, "relaxation_energy_eV": 0.73, "mean_phonon_energy_meV": 106, "huang_rhys_factor": 6.9, "classical_barrier_to_nonradiative_capture_eV": 4.11, "emission_peak_if_radiative_eV": 3.45, "emission_width_at_300_K_eV": 0.66}}, "bader_charges": {"method": "Bader's partition of r²SCAN's density in our DFT code, on VASP's structures and spins, in units of e. They are usually much smaller than formal charges.", "by_the_cell's_charge": {"0": {"guest": 2.1, "atom_that_it_replaces": 3.21, "nearest_neighbours": [{"element": "N", "count": 4, "mean_charge": -2.15, "in_the_perfect_crystal": -2.41}]}, "−1": {"guest": 1.84, "atom_that_it_replaces": 3.21, "nearest_neighbours": [{"element": "N", "count": 4, "mean_charge": -2.25, "in_the_perfect_crystal": -2.41}]}, "−2": {"guest": 1.54, "atom_that_it_replaces": 3.21, "nearest_neighbours": [{"element": "N", "count": 4, "mean_charge": -2.33, "in_the_perfect_crystal": -2.41}]}, "−3": {"guest": 1.59, "atom_that_it_replaces": 3.21, "nearest_neighbours": [{"element": "N", "count": 4, "mean_charge": -2.3, "in_the_perfect_crystal": -2.41}]}}}, "second_code": {"method": "Our DFT code repeated the stable states in r²SCAN as single points on VASP's structures and spins, with its own PAW files and its own energies of the elements. It then searched each for a lower electronic state, with the spin free and the atoms held. The structures, the band edges, any change in a larger supercell and any hydrogen-like estimate are taken from the first calculation, so those aren't checked. For a localised carrier only the closed shell at its structure was repeated, since its energy is taken from that.", "levels_above_valence_band": {"(0/−1)": {"VASP_eV": 4.18, "dft_eV": 4.15, "difference_as_percent_of_the_gap": -0.4}, "(−1/−2)": {"VASP_eV": 5.63, "dft_eV": 5.61, "difference_as_percent_of_the_gap": -0.3}, "(−2/−3)": {"VASP_eV": 6.09, "dft_eV": 6.1, "difference_as_percent_of_the_gap": 0.1}}, "formation_energy_from_the_elements_in_mid_gap": {"VASP_eV": 0.08, "dft_eV": -0.03}, "search_by_charge": {"0": "It found no state more than 0.05 eV lower.", "−1": "It found no state more than 0.05 eV lower.", "−2": "It found no state more than 0.05 eV lower.", "−3": "It found no state more than 0.05 eV lower."}}, "g0w0": {"method": "Our DFT code ran G₀W₀ from r²SCAN, without spin–orbit coupling, on the host's own cell, with a k-mesh of 3×2×2, and on the defect's closed shells, with the supercell's 84 sites and one k-point. A closed shell's quasiparticle gives the level with the atoms held, and our own code corrects that for the cell's size, taking its charge as a point. VASP's energy of the relaxation that follows is added where an electron leaves, and subtracted where one arrives. A level that takes several electrons at once is the mean of its steps. These levels weren't converged in the cell's size or checked against measurements, and a d or f level can depend strongly on the functional from which G₀W₀ starts.", "host's_gap_eV": 6.94, "levels": {"(0/−1)": {"r²SCAN's_level_as_percent_of_HSE06's_gap": 68, "G₀W₀'s_level_above_its_valence_band_eV": 4.32, "as_percent_of_its_gap": 62, "steps": [{"from_charge": 0, "to_charge": -1, "G₀W₀'s_level_with_the_atoms_held_eV": 4.98, "r²SCAN's_relaxation_energy_eV": 0.64, "change_in_a_larger_supercell_eV": -0.03}]}}}}, "HSE06": {"method": {"name": "HSE06 supercell at one k-point, with the atoms relaxed from where r²SCAN left them after a search in PBEsol, and corrected for its size, with r²SCAN's changes of energy in a larger supercell of 168 atoms", "program": "Our DFT code, after the semilocal runs in VASP 6.6.1, with our own scripts for the search, the relaxations and the size correction", "known_error": "As it's run here, against 45 measured levels of 3d metals on a site (19 in Si or Ge), this method was 0.18 eV off on average, or 16% of the gap (101% at worst), where guessing mid-gap is 24% off. Any that it didn't find in the gap (7) count as at its edge. That missed our pass mark, since it often mistook the change from one guest to another. As it's run here, 30 levels of 3d metals were 0.18 eV from measured ones on average, or 21% of their mean depth. Any that it didn't find in the gap (5) count as at its edge. The tests of the method as it's run here weren't blind: the calculation, and our rules for which values count, were refined after results on those cases had been seen, though nothing was fitted to them."}, "values": {"stable_charges": null, "transition_levels": null}}, "DD-RSH-CAM": {"method": {"name": "DD-RSH-CAM supercell at one k-point, with the atoms relaxed from where r²SCAN left them after a search in PBEsol, and corrected for its size, with r²SCAN's changes of energy in a larger supercell of 168 atoms", "program": "Our DFT code, after the semilocal runs in VASP 6.6.1, with our own scripts for the search, the relaxations and the size correction", "known_error": "As it's run here, against 42 measured levels of 3d metals on a site (19 in Si or Ge), this method was 0.23 eV off on average, or 19% of the gap (89% at worst), where guessing mid-gap is 24% off. Any that it didn't find in the gap (7) count as at its edge. That missed our pass mark, since it often mistook the change from one guest to another. It gave no value for 3 more. As it's run here, 27 levels of 3d metals were 0.44 eV from measured ones on average, or 51% of their mean depth. We count that as a miss. Any that it didn't find in the gap (7) count as at its edge. It gave no value for 3 more, which may be the harder ones. The tests of the method as it's run here weren't blind: the calculation, and our rules for which values count, were refined after results on those cases had been seen, though nothing was fitted to them."}, "values": {"host_band_gap_eV": 7.26, "stable_charges": null, "transition_levels": [{"charges": "+1/0", "above_valence_band_eV": null, "below_conduction_band_eV": null}, {"charges": "0/-1", "above_valence_band_eV": 4.24, "below_conduction_band_eV": 3.02}, {"charges": "-1/-2", "above_valence_band_eV": 6.28, "below_conduction_band_eV": 0.98}, {"charges": "-2/-3", "above_valence_band_eV": 7.07, "below_conduction_band_eV": 0.19}, {"charges": "-3/-4", "above_valence_band_eV": 7.21, "below_conduction_band_eV": 0.05}], "capture_of_a_carrier": {"charge_before": -1, "captures": "hole", "zero_phonon_line_eV": 4.24, "relaxation_energy_eV": 0.81, "mean_phonon_energy_meV": 109, "huang_rhys_factor": 7.4, "classical_barrier_to_nonradiative_capture_eV": 3.63, "emission_peak_if_radiative_eV": 3.43, "emission_width_at_300_K_eV": 0.71}}}}, "agreement": "This defect has no settled list of stable charges in HSE06 or DD-RSH-CAM, so the functionals aren't compared on those, or on whether it has donor or acceptor levels. Of the levels that can be compared, (0/−1) differs most: r²SCAN and DD-RSH-CAM put it 68% and 58% of the way up their gaps, and differ by 10% of the gap. Levels that aren't settled in HSE06 and DD-RSH-CAM are left out of this comparison, and may differ more. These results aren't independent: the hybrids start from r²SCAN's structures and spins, or from each other's, and try no other charge, and r²SCAN takes HSE06's band edges.", "formation_energy_from_the_elements_in_mid_gap": {"about": "The guest comes from its element at 0 K, and any atom that it replaces returns to its own, so no compound limits their chemical potentials. The Fermi level is in the middle of HSE06's gap, and each method has its own lowest charge there. The elements have r²SCAN's structures and magnetic orders in each method, but for weak moments and moves worth under 0.05 eV, and any change that r²SCAN found in a larger supercell is added in each. Unless it's noted otherwise, the r²SCAN and rev-vdW-DF2 values are VASP's, shifted by our DFT code's difference from it on single points in r²SCAN. The HSE06 value comes from the same code and supercells as its levels, with no dispersion forces. The rev-vdW-DF2 value comes from single points in VASP on r²SCAN's structures and spins, at each charge within 0.5 eV of the lowest in r²SCAN. HSE06's and rev-vdW-DF2's formation energies haven't been checked against measurements.", "r²SCAN": {"program": "VASP, shifted towards our DFT code", "charge": 0, "energy_eV": -0.03}, "HSE06": {"no_value": "It isn't settled in this method."}, "rev-vdW-DF2": {"program": "VASP, shifted towards our DFT code", "charge": 0, "energy_eV": 0.13}, "agreement": {"on_the_sign": "too near zero to tell", "spread_eV": 0.16}}, "explaining_quantities": {"about": "These are for the first supercell, and the charges that came out stable, except those whose energy is only an estimate. Each functional relaxes from the last one's structure, and stops once it's predicted to gain under 8 meV more (16 in r²SCAN, after its first step), so distances may be a few hundredths of an Å off its own minimum, or still the last one's. One k-point can split bonds that should be equal, by as much as 6% for a soft centre in a narrow gap, and so a splitting of that size doesn't show a real distortion. A guest's move off its site may be false too. Orbitals are Kohn–Sham ones at the supercell's one k-point, which misses the band edges, and count from that functional's own valence-band top with no correction for the cell's charge, so they aren't transition levels. The nearest atoms needn't all be bonded.", "host_band_edges_on_r²SCAN's_structure_with_the_mean_potentials_aligned": {"r²SCAN": {"valence_band_top_eV": 0.0, "conduction_band_bottom_eV": 5.33}, "HSE06": {"valence_band_top_eV": -0.71, "conduction_band_bottom_eV": 5.42}}, "host_static_permittivity_in_r²SCAN_principal_values": [7.6, 7.8, 7.8], "r²SCAN": {"moments_and_shares": "within VASP's atomic spheres", "nearest_atoms_of_the_replaced_atom_Å": {"N": [1.73, 1.74, 1.74, 1.75]}, "by_charge": {"+1": {"is_settled": false, "nearest_atoms_Å": {"N": [1.88, 1.88, 1.91, 1.91]}, "guest_off_its_site_Å": 0.11, "largest_move_of_a_host_atom_Å": 0.21, "percent_of_the_trapped_carrier_on_the_guest": 0}, "0": {"nearest_atoms_Å": {"N": [1.89, 1.89, 1.91, 1.91]}, "guest_off_its_site_Å": 0.09, "largest_move_of_a_host_atom_Å": 0.21, "the_cell's_moment_μB": 0, "highest_filled_orbital": {"eV": -0.09, "percent_on_the_guest": 0}, "lowest_empty_orbital": {"eV": 3.21, "percent_on_the_guest": 87}}, "-1": {"nearest_atoms_Å": {"N": [1.93, 1.96, 1.98, 2.0]}, "guest_off_its_site_Å": 0.15, "largest_move_of_a_host_atom_Å": 0.29, "the_cell's_moment_μB": 1, "moment_on_the_guest_μB": 0.83, "highest_filled_orbital": {"eV": 3.41, "percent_on_the_guest": 88}, "lowest_empty_orbital": {"eV": 4.21, "percent_on_the_guest": 89}}, "-2": {"nearest_atoms_Å": {"N": [1.99, 1.99, 2.02, 2.13]}, "guest_off_its_site_Å": 0.32, "largest_move_of_a_host_atom_Å": 0.36, "the_cell's_moment_μB": 2, "moment_on_the_guest_μB": 1.4, "highest_filled_orbital": {"eV": 4.33, "percent_on_the_guest": 89}, "lowest_empty_orbital": {"eV": 5.61, "percent_on_the_guest": 32}}, "-3": {"nearest_atoms_Å": {"N": [1.99, 2.02, 2.07, 2.17]}, "guest_off_its_site_Å": 0.35, "largest_move_of_a_host_atom_Å": 1.05, "the_cell's_moment_μB": 1, "moment_on_the_guest_μB": 0.73, "highest_filled_orbital": {"eV": 3.11, "percent_on_the_guest": 80}, "lowest_empty_orbital": {"eV": 4.54, "percent_on_the_guest": 82}}}}, "HSE06": {"moments_and_shares": "Hirshfeld's and Voronoi's, in our DFT code", "nearest_atoms_of_the_replaced_atom_Å": {"N": [1.73, 1.74, 1.74, 1.75]}, "by_charge": {"0": {"is_settled": false, "nearest_atoms_Å": {"N": [1.87, 1.88, 1.89, 1.89]}, "guest_off_its_site_Å": 0.09, "largest_move_of_a_host_atom_Å": 0.19, "the_cell's_moment_μB": 0, "highest_filled_orbital": {"eV": -0.11, "percent_on_the_guest": 0}, "lowest_empty_orbital": {"eV": 4.46, "percent_on_the_guest": 68}}, "-1": {"is_settled": false, "nearest_atoms_Å": {"N": [1.91, 1.95, 1.96, 1.99]}, "guest_off_its_site_Å": 0.15, "largest_move_of_a_host_atom_Å": 0.27, "the_cell's_moment_μB": 1, "moment_on_the_guest_μB": 0.81, "highest_filled_orbital": {"eV": 2.94, "percent_on_the_guest": 72}, "lowest_empty_orbital": {"eV": 5.61, "percent_on_the_guest": 62}}, "-2": {"is_settled": false, "nearest_atoms_Å": {"N": [1.97, 1.98, 2.01, 2.12]}, "guest_off_its_site_Å": 0.3, "largest_move_of_a_host_atom_Å": 0.35, "the_cell's_moment_μB": 2, "moment_on_the_guest_μB": 1.43, "highest_filled_orbital": {"eV": 4.33, "percent_on_the_guest": 63}, "lowest_empty_orbital": {"eV": 6.48, "percent_on_the_guest": 2}}, "-3": {"is_settled": false, "nearest_atoms_Å": {"N": [1.97, 2.01, 2.06, 2.16]}, "guest_off_its_site_Å": 0.34, "largest_move_of_a_host_atom_Å": 1.04, "the_cell's_moment_μB": 1, "moment_on_the_guest_μB": 0.78, "highest_filled_orbital": {"eV": 3.13, "percent_on_the_guest": 52}, "lowest_empty_orbital": {"eV": 5.77, "percent_on_the_guest": 51}}}}, "DD-RSH-CAM": {"moments_and_shares": "Hirshfeld's and Voronoi's, in our DFT code", "nearest_atoms_of_the_replaced_atom_Å": {"N": [1.73, 1.74, 1.74, 1.75]}, "by_charge": {"+1": {"is_settled": false, "nearest_atoms_Å": {"N": [1.86, 1.87, 1.89, 1.9]}, "guest_off_its_site_Å": 0.12, "largest_move_of_a_host_atom_Å": 0.19, "the_cell's_moment_μB": 1, "moment_on_the_guest_μB": 0.0, "highest_filled_orbital": {"eV": -0.33, "percent_on_the_guest": 0}, "lowest_empty_orbital": {"eV": 2.2, "percent_on_the_guest": 0}}, "0": {"is_settled": false, "nearest_atoms_Å": {"N": [1.87, 1.88, 1.89, 1.89]}, "guest_off_its_site_Å": 0.09, "largest_move_of_a_host_atom_Å": 0.19, "the_cell's_moment_μB": 0, "highest_filled_orbital": {"eV": -0.11, "percent_on_the_guest": 0}, "lowest_empty_orbital": {"eV": 5.87, "percent_on_the_guest": 65}}, "-1": {"is_settled": false, "nearest_atoms_Å": {"N": [1.91, 1.95, 1.97, 1.99]}, "guest_off_its_site_Å": 0.16, "largest_move_of_a_host_atom_Å": 0.28, "the_cell's_moment_μB": 1, "moment_on_the_guest_μB": 0.84, "highest_filled_orbital": {"eV": 2.26, "percent_on_the_guest": 71}, "lowest_empty_orbital": {"eV": 7.03, "percent_on_the_guest": 51}}, "-2": {"is_settled": false, "nearest_atoms_Å": {"N": [2.0, 2.01, 2.04, 2.12]}, "guest_off_its_site_Å": 0.26, "largest_move_of_a_host_atom_Å": 0.37, "the_cell's_moment_μB": 2, "moment_on_the_guest_μB": 1.53, "highest_filled_orbital": {"eV": 4.18, "percent_on_the_guest": 70}, "lowest_empty_orbital": {"eV": 7.61, "percent_on_the_guest": 1}}, "-3": {"is_settled": false, "nearest_atoms_Å": {"N": [1.98, 2.02, 2.06, 2.17]}, "guest_off_its_site_Å": 0.33, "largest_move_of_a_host_atom_Å": 1.03, "the_cell's_moment_μB": 1, "moment_on_the_guest_μB": 0.85, "highest_filled_orbital": {"eV": 3.32, "percent_on_the_guest": 22}, "lowest_empty_orbital": {"eV": 7.03, "percent_on_the_guest": 42}}, "-4": {"is_settled": false, "nearest_atoms_Å": {"N": [1.99, 2.07, 2.09, 2.15], "Si": [2.44, 2.47]}, "guest_off_its_site_Å": 0.41, "largest_move_of_a_host_atom_Å": 1.11, "the_cell's_moment_μB": 0, "highest_filled_orbital": {"eV": 3.94, "percent_on_the_guest": 44}, "lowest_empty_orbital": {"eV": 7.39, "percent_on_the_guest": 40}}}}}, "structure": {"host": {"relaxed_in": "r²SCAN", "relaxed_by": "our DFT code", "cell": {"a": 7.753, "c": 5.62}, "sites": [["Si", "6c", 0.082, 0.5124, 0], ["Si", "6c", 0.0863, 0.8328, 0.2922], ["N", "2a", 0, 0, 0.2929], ["N", "2b", "1/3", "2/3", 0.9444], ["N", "6c", 0.0034, 0.6852, 0.0387], ["N", "6c", 0.0456, 0.3902, 0.2727]], "starting_structure": "a calculated one from the Materials Project"}, "defect_in_r²SCAN": {"supercell_vectors_Å": [[3.876, -6.714, 5.62], [-7.753, 0.0, 5.62], [-3.876, -6.714, -5.62]], "the_16_nearest_atoms_from_the_guest_by_charge_Å": {"+1, not settled": [["N", -0.41, -1.2, -1.39], ["N", 1.39, 1.22, -0.36], ["N", 0.11, -0.82, 1.72], ["N", -1.41, 1.26, 0.27], ["N", 2.35, -1.2, 0.24], ["Si", 1.58, -1.67, 1.74], ["Si", 2.87, 0.47, 0.03], ["Si", -2.3, 1.59, -1.14], ["Si", 1.09, 2.85, 0.04], ["Si", -1.28, 2.22, 1.68], ["Si", -1.04, -0.53, -2.84], ["N", -1.38, 1.17, -2.54], ["Si", -1.06, -0.48, 2.9], ["Si", -0.38, -2.88, -1.16], ["N", 0.24, 3.03, 1.56], ["N", -1.4, 1.22, 3.07]], "0": [["N", -0.4, -1.2, -1.4], ["N", 1.41, 1.22, -0.36], ["N", -1.4, 1.26, 0.26], ["N", 0.14, -0.83, 1.71], ["N", 2.39, -1.21, 0.23], ["Si", 1.6, -1.7, 1.71], ["Si", 2.89, 0.46, 0.02], ["Si", -2.29, 1.64, -1.15], ["Si", 1.09, 2.85, 0.03], ["Si", -1.03, -0.52, -2.84], ["Si", -1.28, 2.22, 1.68], ["Si", -1.03, -0.49, 2.9], ["N", -1.37, 1.18, -2.56], ["Si", -0.36, -2.89, -1.18], ["N", 0.25, 3.03, 1.55], ["N", -1.37, 1.21, 3.07]], "-1": [["N", 1.4, 1.27, -0.4], ["N", -0.46, -1.25, -1.44], ["N", 0.06, -0.89, 1.77], ["N", -1.48, 1.31, 0.28], ["N", 2.33, -1.2, 0.25], ["Si", 2.82, 0.47, 0.03], ["Si", 1.53, -1.69, 1.73], ["Si", 1.04, 2.85, 0.05], ["Si", -2.33, 1.64, -1.12], ["Si", -1.1, -0.53, -2.82], ["Si", -1.35, 2.23, 1.69], ["Si", -1.09, -0.49, 2.91], ["Si", -0.42, -2.89, -1.18], ["N", -1.45, 1.17, -2.55], ["N", 0.19, 3.04, 1.57], ["Si", 2.51, -2.25, -1.12]], "-2": [["N", 1.32, 1.43, -0.43], ["N", -0.6, -1.1, -1.55], ["N", -0.01, -0.71, 1.89], ["N", -1.57, 1.42, 0.25], ["N", 2.25, -1.06, 0.23], ["Si", 1.4, -1.54, 1.7], ["Si", 2.71, 0.63, 0.01], ["Si", -0.52, -2.7, -1.19], ["Si", 0.93, 2.98, 0.03], ["Si", -1.23, -0.37, -2.88], ["Si", -1.2, -0.32, 2.93], ["Si", -2.41, 1.77, -1.13], ["Si", -1.44, 2.34, 1.64], ["N", -1.58, 1.32, -2.6], ["Si", 2.4, -2.1, -1.13], ["N", -1.33, -3.27, 0.24]], "-3": [["N", 1.37, 1.29, -0.65], ["N", -1.41, 1.44, -0.09], ["N", -0.41, -1.13, -1.68], ["N", -0.08, -1.68, 1.36], ["Si", -0.88, -0.35, 2.31], ["N", 2.43, -1.15, -0.1], ["Si", 1.61, -1.72, 1.36], ["Si", 2.83, 0.54, -0.29], ["Si", -1.29, 2.28, 1.36], ["Si", 1.05, 2.9, -0.29], ["Si", -0.37, -2.79, -1.54], ["Si", -2.25, 1.75, -1.49], ["Si", -1.0, -0.45, -3.09], ["N", 0.23, 3.17, 1.22], ["N", -1.32, 1.24, -2.88], ["N", -1.5, 1.36, 2.77]]}}}, "notes": {"on all the methods": ["Charges from +2 to −4 were calculated, in a supercell of 84 atoms whose images lie 9.6 Å apart. There, at one mean-value k-point, away from Γ, VASP relaxed 135 defect structures with PBEsol, and then, with r²SCAN, the best at each charge that the defect held. A relaxation stops, often at its first step in the second functional, once it is predicted to gain under 4 meV more in the first or 8 meV in the second (16 after its first step), and that gain is counted. One that runs out of steps may have up to 50 meV left. The size correction (after Kumagai and Oba) uses a static permittivity of 7.6 to 7.8 by axis. Of the structures in PBEsol, 36 began from random distortions on the reported site, at charges of 0, −1, −2, −3 and −4. Where PBEsol left other forms near the best there, the lowest few were relaxed in r²SCAN too. Last, four in PBEsol began from the best structure of a nearby charge. That stage found no clearly lower state that is counted. Each of two sites of Si had its own search through the charges. The numbers here are for the site Si1, on which the defect costs least in r²SCAN, to within 0.1 eV, in mid-gap.", "An electron that might trap itself beside it wasn't sought.", "An element's sites are numbered in the order in which the structure lists them.", "Every value leaves out spin–orbit coupling, which in r²SCAN hardly changes the host's gap.", "The host was relaxed with its symmetry kept. On a coarser k-mesh that both codes took, VASP's gap with the supercell's PAW files differs from our DFT code's in HSE06 by +0.006 eV (+0.1%), and in DD-RSH-CAM by +0.043 eV (+0.6%). The conduction-band bottom is set by our DFT code's gap, so depths below it from VASP's cells would change by as much against VASP's own.", "DD-RSH-CAM's share of exact exchange comes from the electronic permittivity in r²SCAN, and wasn't made self-consistent. Fitted to the screening in the random-phase approximation on r²SCAN's bands, its inverse range is 1.46 Å⁻¹.", "The search can still miss a lower structure. In 91 settled defects of a random sample, twelve further random starting structures at each charge that they held lowered the least energy at some Fermi level by over 0.1 eV in 11, in r²SCAN's first supercell. The median of those falls was 0.4 eV (17% of the gap), and the largest 1.9 eV. Counting unstable charges too, 27 of 424 states fell by over 0.1 eV. This record's values include no such further random structures.", "To scale any error here, 0.1 eV is 1.6% of this crystal's gap in HSE06. The tests and other runs of ours that the methods' notes cite mostly used earlier builds of the programs."], "on r²SCAN": ["Aligned by the mean electrostatic potential, HSE06's valence-band top lies 0.71 eV below r²SCAN's, and its conduction-band bottom 0.09 eV above r²SCAN's, whose gap is 5.33 eV with the supercell's settings. Unless it is said below, a deep level stays put while those edges move, so its depth changes by that edge's shift.", "With r²SCAN, VASP also relaxed the states that are stable or nearly so in a larger supercell, of 168 atoms whose images lie 13.4 Å apart, and corrected them likewise. That changed their energies by −0.02 eV at +1 with the hole trapped, −0.01 eV at 0, −0.04 eV at −1, −0.09 eV at −2, +0.07 eV at −3 and 0.00 eV at −4. The results include those changes, while the structures and the relaxation that follows a capture are the first cell's. Any other charge takes the change of the nearest one that was repeated without a trapped carrier. Counting from the valence-band top, the first cell alone gave (+1/0) at 0.31 eV; (0/−1) at 4.20 eV; (−1/−2) at 5.68 eV; (−2/−3) at 5.93 eV. Not all of that is settled. A still larger cell might move (−2/−3) by up to as much again, either way.", "At a charge of 0, it has 4 N at 1.90 Å, where Si had 4 N at 1.74 Å. At a charge of −1, with one unpaired electron and 92% of the atoms' spin on one Ti, it has 4 N at 1.93 to 2.00 Å, where Si had 4 N at 1.74 Å. At a charge of −2, with two unpaired electrons and 90% of the atoms' spin on one Ti, it has 4 N at 1.99 to 2.13 Å, where Si had 4 N at 1.74 Å, and lies 0.3 Å off the site. At a charge of −3, with one unpaired electron and 86% of the atoms' spin on one Ti, it has 4 N at 1.99 to 2.17 Å, where Si had 4 N at 1.74 Å, and lies 0.4 Å off the site, and one N atom has moved 1.1 Å away from the defect's site. At a charge of +1 the defect has the localised hole. 39% of its orbital is on one N, with 38% in all on two more N nearby. The first N's 3 bonds to Si, of 1.73 Å, lengthen by 0.05 Å.", "At a charge of −1 the defect can capture a hole from the valence-band top, which frees 4.18 eV. The atoms then move, by 0.9 amu^½ Å in mass-weighted distance, and give 0.73 eV to phonons, so the emission peaks at 3.45 eV. Of that relaxation, 0.24 eV is the correction for the cell's size, mostly for the ions' polarisation beyond it. The motion and its forces are only those within the cell. By the forces that set off that motion, the phonons' mean energy is 106 meV, and so the Huang–Rhys factor is 6.9. That makes the band 0.65 eV wide at half its height in the cold, and 0.66 eV at 300 K. The two states' parabolas cross 4.1 eV up, which is the classical barrier to capture without light. Any error in HSE06's gap passes into these energies. Stiff modes rule the phonons' mean energy, so the Huang–Rhys factor is a lower bound. This isn't the light of a transition within Ti's own d or f shells, which wasn't calculated. The hole is taken from its band's edge, though by this method it first traps itself in this crystal, by perhaps 0.29 eV, which would lower the zero-phonon line by as much. In our tests of an earlier version of this method in GaN, emission peaks were 0.15 to 0.9 eV too low, or 4 to 26% of its gap.", "Where Ti has a partly filled d or f shell, its levels are less sure, since r²SCAN misplaces such a shell. That near the conduction-band bottom, and at so high a charge, (−2/−3) may not lie in the gap at all, given the error of the correction for the cell's size.", "The levels on the other site are only for information, and are from r²SCAN's energies in the first supercell, counted from HSE06's valence-band top. On Si2 it costs 0.27 eV more in mid-gap, and has (+1/0) at 0.30 eV; (0/−1) at 4.30 eV; (−1/−2) at 5.69 eV; (−2/−3) at 5.82 eV.", "A hole traps itself beside it by 0.31 eV, and in the perfect crystal by perhaps 0.29 eV, so the defect hardly binds it, and the energy and levels at a charge of +1 aren't counted.", "These numbers aren't settled, and are only for information. With the Fermi level at the valence-band top, the formation energy came out at 3.23 eV at a charge of +2 and 0.93 eV at +1. A localised carrier's energy is from an orbital of the distorted cell without it, and moves with its band edge from r²SCAN to HSE06. Counted from the valence-band top, the runs put the level (+1/0) at 0.31 eV.", "N₂ is taken as no richer than at 1000 K and 1 bar, and all else is at 0 K. With the Fermi level less than 0.71 eV below the conduction-band bottom its energy is below zero, so it would form until it had pushed the Fermi level back.", "At a charge of −4, where it isn't stable, the last carriers may be the band's own, which only so small a cell holds near the defect. The size correction reaches 3.7 eV in the first supercell, so the energy at a charge of −3 and −4 is less sure. The level (−2/−3) lies inside r²SCAN's own conduction band, and would leave the gap if it moved with that edge to HSE06's. In GaN, two holes that spread as far over their neighbours as this one still came out about 0.2 eV too deep, or 6% of its gap, in the larger supercell. By this method, the last electron at a charge of −2 and −3 is bound hardly more deeply, if at all, than one that traps itself in the perfect crystal, which gains 0.35 eV with its self-interaction avoided. So it may belong or pass to the host, and those charges may not be stable. HSE06 often makes so wide a gap too narrow, by a few tenths of an eV or, in the widest, by over 2 eV, so levels may lie further from one edge or both than is given, and one just inside the true gap may be missed. The edges' error also passes into the formation energies of charged states, and of those with a shallow or localised carrier.", "The chemical potentials rest on energies at 0 K in r²SCAN, by our DFT code, of the elements, the host and any competing phases, each relaxed within its symmetry and searched for lower magnetic states in small cells. Those phases were picked from lists of known and predicted crystals by earlier calculations and learned potentials' estimates, so one may have been missed. Unmeasured cells that seem to be only the host with a little of the guest weren't counted.", "Only the nearest neighbours are listed, so longer bonds may be left out."], "on HSE06": ["Our DFT code then relaxed the perfect cell and eight of the defect's structures in HSE06, on the same lattice. The perfect cell's atoms moved by up to 0.01 Å, which gained 0.01 eV, and the defect's structures were given the same moves beforehand. The valence-band top and the gap of 6.13 eV are HSE06's by our DFT code for the crystal's own cell, whose atoms were relaxed likewise, but on a k-mesh and with its symmetry kept. That hardly changed the gap.", "At each structure's end our DFT code searched for a lower electronic state, with the net spin free. The atoms were held in that search, so it can miss a state that is lower only once they have moved. For the states that count it found none more than 0.03 eV lower.", "With r²SCAN, VASP also relaxed the states that are stable or nearly so in a larger supercell, of 168 atoms whose images lie 13.4 Å apart, and corrected them likewise. That changed their energies by −0.02 eV at +1, −0.01 eV at 0, −0.04 eV at −1, −0.09 eV at −2, +0.07 eV at −3 and 0.00 eV at −4. HSE06 wasn't run in that cell, and its energies at those charges are given the same changes. A still larger cell might move a level by up to as much again, either way. Any other charge takes the change of the nearest one that was repeated without a trapped carrier. Where its own hole is spread and not trapped, that state takes the change of the one without it.", "Its levels in HSE06 aren't settled, since the study in r²SCAN, with self-interaction taken out, traps a hole on it, and the hybrid binds it less than that study does, and by under 0.6 eV if at all, starting from a structure from that study.", "Counting from the valence-band top, the study from r²SCAN's energies, in the same gap, has (+1/0) at 0.31 eV; (0/−1) at 4.18 eV; (−1/−2) at 5.63 eV; (−2/−3) at 6.09 eV. That study's energy at a charge of +1 isn't plain r²SCAN's, whose self-interaction tends to spread a carrier. The trapped hole's energy is taken from its orbital, as calculated in the same structure without that carrier. Not all of that study's levels are settled.", "These further numbers aren't settled. By HSE06's own states, at +2, +1, 0, −1, −2, −3 and −4, (+1/0) lies 0.02 eV inside the valence band, (0/−1) lies 2.31 eV below the conduction-band bottom, (−1/−2) lies 0.57 eV below the conduction-band bottom and (−2/−3) lies 0.03 eV below the conduction-band bottom. The energy of so spread a hole depends on the cell. At its one k-point, the perfect crystal's highest filled level lies 0.10 eV below the valence-band top, and the hole gains up to 0.15 eV by exchange with itself."], "on DD-RSH-CAM": ["Our DFT code then relaxed the perfect cell and eight of the defect's structures in DD-RSH-CAM, on the same lattice. The perfect cell's atoms moved by up to 0.02 Å, which gained 0.04 eV, and the defect's structures were given the same moves beforehand. The valence-band top and the gap of 7.26 eV are DD-RSH-CAM's by our DFT code for the crystal's own cell, whose atoms were relaxed likewise, but on a k-mesh and with its symmetry kept. That widened the gap by 0.02 eV. DD-RSH-CAM's share of exact exchange falls from 100% at short range to 25% at long range, which is the inverse of the crystal's electronic permittivity, and is half way between at 0.3 Å.", "The study in r²SCAN has these doubts. A hole traps itself beside it by 0.31 eV, and in the perfect crystal by perhaps 0.29 eV, so the defect hardly binds it, and the energy and levels at a charge of +1 aren't counted. The hybrid started only from its structures, so a level beside a charge of +1 isn't settled here either.", "At each structure's end our DFT code searched for a lower electronic state, with the net spin free. The atoms were held in that search, so it can miss a state that is lower only once they have moved. For the states that count it found none more than 0.03 eV lower.", "With r²SCAN, VASP also relaxed the states that are stable or nearly so in a larger supercell, of 168 atoms whose images lie 13.4 Å apart, and corrected them likewise. That changed their energies by −0.02 eV at +1, −0.01 eV at 0, −0.04 eV at −1, −0.09 eV at −2, +0.07 eV at −3 and 0.00 eV at −4. DD-RSH-CAM wasn't run in that cell, and its energies at those charges are given the same changes. A still larger cell might move a level by up to as much again, either way. Any other charge takes the change of the nearest one that was repeated without a trapped carrier. Where its own hole is spread and not trapped, that state takes the change of the one without it.", "As the Fermi level rises through the gap, the defect's charge seems to go from +1 to 0, then −1, then −2, then −3, then −4. (+1/0) isn't settled, and came out 0.57 eV above the valence-band top and 6.69 eV below the conduction-band bottom. (0/−1) lies 4.24 eV above the valence-band top and 3.02 eV below the conduction-band bottom. (−1/−2) lies 6.28 eV above the valence-band top and 0.98 eV below the conduction-band bottom. (−2/−3) lies 7.07 eV above the valence-band top and 0.19 eV below the conduction-band bottom. (−3/−4) lies 7.21 eV above the valence-band top and 0.05 eV below the conduction-band bottom.", "Counting from the valence-band top, the study from r²SCAN's energies, in HSE06's gap of 6.1 eV, has (+1/0) at 0.31 eV; (0/−1) at 4.18 eV; (−1/−2) at 5.63 eV; (−2/−3) at 6.09 eV. That puts (+1/0) 5.82 eV, (0/−1) 1.95 eV, (−1/−2) 0.50 eV and (−2/−3) 0.04 eV below HSE06's conduction-band bottom. That study's energy at a charge of +1 isn't plain r²SCAN's, whose self-interaction tends to spread a carrier. The trapped hole's energy is taken from its orbital, as calculated in the same structure without that carrier. Not all of that study's levels are settled.", "At a charge of 0, it has 4 N at 1.88 Å, where Si had 4 N at 1.74 Å. At a charge of +1, with one unpaired electron and 75% of the atoms' spin on two N, it has 4 N at 1.86 to 1.90 Å, where Si had 4 N at 1.74 Å. At a charge of −1, with one unpaired electron and 85% of the atoms' spin on one Ti, it has 4 N at 1.91 to 1.99 Å, where Si had 4 N at 1.74 Å. At a charge of −2, with two unpaired electrons and 77% of the atoms' spin on one Ti, it has 4 N at 2.00 to 2.12 Å, where Si had 4 N at 1.74 Å, and lies 0.3 Å off the site. At a charge of −3, with one unpaired electron and 81% of the atoms' spin on one Ti, it has 4 N at 1.98 to 2.17 Å, where Si had 4 N at 1.74 Å, and lies 0.3 Å off the site, and one N atom has moved 1.0 Å away from the defect's site.", "The defect's own relaxation in DD-RSH-CAM gained 0.05 eV at +2, 0.05 eV at +1, 0.03 eV at 0, 0.02 eV at −1, 0.06 eV at −2, 0.08 eV at −3 and 0.04 eV at −4. With self-interaction taken out, the study in r²SCAN traps a hole 0.31 eV from the valence-band top, at a charge of +1. Methods can differ by half an eV or more on such a carrier, even on one structure.", "At a charge of −1 the defect can capture a hole from the valence-band top, which frees 4.24 eV. The atoms then move, by 0.9 amu^½ Å in mass-weighted distance, and give 0.81 eV to phonons, so the emission peaks at 3.43 eV. Of that relaxation, 0.25 eV is the correction for the cell's size, mostly for the ions' polarisation beyond it. The motion and its forces are only those within the cell. By the forces that set off that motion, the phonons' mean energy is 109 meV, and so the Huang–Rhys factor is 7.4. That makes the band 0.70 eV wide at half its height in the cold, and 0.71 eV at 300 K. The two states' parabolas cross 3.6 eV up, which is the classical barrier to capture without light. Any error in DD-RSH-CAM's gap passes into these energies. Stiff modes rule the phonons' mean energy, so the Huang–Rhys factor is a lower bound. This isn't the light of a transition within Ti's own d or f shells, which wasn't calculated. This hybrid's light, as it's calculated here, wasn't checked against measurement.", "Where Ti has a partly filled d or f shell, its levels are less sure, since its starting structures and spins come from semilocal functionals, and a hybrid too can misplace such a shell. That near the conduction-band bottom, and at so high a charge, (−2/−3) and (−3/−4) may not lie in the gap at all, given the error of the correction for the cell's size.", "The levels on the other site are only for information, and are from r²SCAN's energies in the first supercell, counted from HSE06's valence-band top. On Si2 it costs 0.27 eV more in mid-gap, and has (+1/0) at 0.30 eV; (0/−1) at 4.30 eV; (−1/−2) at 5.69 eV; (−2/−3) at 5.82 eV.", "The charge −3 is stable by only 0.07 eV, which is within this method's error, so it may not be stable at all. In the study in r²SCAN, the last electron at a charge of −2, −3 and −4 is bound hardly more deeply, if at all, than one that traps itself in the perfect crystal, which gains 0.35 eV with its self-interaction avoided. So it may belong or pass to the host, and those charges may not be stable.", "The search can miss holes that are trapped on separate anions, and the hybrid was given a further start for them only where its notes say so, on one choice of atoms. So a state with several holes may lie lower than any here, by some tenths of an eV or more, which would move or add levels on the valence band's side.", "Only the nearest neighbours are listed, so longer bonds may be left out."]}, "run_times": ["HSE06 single point, with a search for lower states, in our DFT code (84 atoms): 182 s on 8 vCPUs (AMD EPYC).", "HSE06 relaxation, with a search for lower states, in our DFT code, 9 runs (84 atoms): 106 to 1,485 s each on 8 vCPUs (AMD EPYC, Intel Xeon).", "HSE06 band edges of the host in our DFT code (28 atoms): 16 s on 16 vCPUs (AMD EPYC).", "HSE06 relaxation of the host's own cell in our DFT code (28 atoms): 45 s on 8 vCPUs (AMD EPYC).", "HSE06 band edges of the host in our DFT code (28 atoms): 135 s on 8 vCPUs (Intel Xeon).", "DD-RSH-CAM single point, with a search for lower states, in our DFT code, 2 runs (84 atoms): 125 to 237 s each on 8 vCPUs (AMD EPYC).", "DD-RSH-CAM relaxation, with a search for lower states, in our DFT code, 9 runs (84 atoms): 117 to 2,853 s each on 8 vCPUs (AMD EPYC, Intel Xeon).", "DD-RSH-CAM band edges of the host in our DFT code (28 atoms): 34 s on 16 vCPUs (AMD EPYC).", "DD-RSH-CAM relaxation of the host's own cell in our DFT code (28 atoms): 90 s on 8 vCPUs (AMD EPYC).", "DD-RSH-CAM band edges of the host in our DFT code (28 atoms): 92 s on 8 vCPUs (AMD EPYC).", "r²SCAN single point, with a search for lower states, in our DFT code, 6 runs (84 atoms): 33 to 352 s each on 8 vCPUs (AMD EPYC, Intel Xeon).", "r²SCAN single point of a reference in our DFT code, 2 runs (2 atoms): 3 to 10 s each on 8 vCPUs (AMD EPYC).", "G₀W₀ of the host in our DFT code (28 atoms): 11 s on 16 vCPUs (AMD EPYC).", "G₀W₀ of a doped supercell in our DFT code (84 atoms): 43 s on 16 vCPUs (Intel Xeon)."]}